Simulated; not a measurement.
{"formula": "MnMoSe4", "space_group": "Cm", "property": "Bader charges", "method": {"name": "r²SCAN+rVV10, with Bader's analysis of the density", "program": "our DFT code", "known_error": "In our tests on over 100 crystals, our DFT code's and VASP's mean charges of an element differed by 0.01 e in the median, and by about 0.3 e at most, in perchlorates, where our DFT code's match a calculation with all the electrons."}, "notes": ["Sites are numbered by element in the order of the structure's list, and are given only where an element's atoms differ by 0.05 e or more.", "A Bader charge is not an oxidation state: in a salt it's usually smaller, and in an alloy it also counts how the atoms share the space.", "Our own script averages the atoms' charges, and gives any maximum of the density on a bond between two like atoms of a non-metal or metalloid to those atoms.", "The remaining notes are on the crystal's structure and ground state.", "r²SCAN+rVV10 can choose the wrong magnetic order, or give one to a crystal that really has none."], "caution": "The crystal's structure or ground state is in some doubt; see the notes after the results.", "values": {"mean_charges_e": {"Mn": 1.05, "Mo": 1.19, "Se": -0.56}, "charges_of_unlike_sites_e": {"Se1": -0.53, "Se2": -0.54, "Se3": -0.59, "Se4": -0.58}, "mean_basin_volumes_Å3": {"Mn": 10.0, "Mo": 13.9, "Se": 25.5}}, "structure": {"cell": {"a": 13.522, "b": 3.405, "c": 6.005, "beta": 114.5}, "sites": [["Mn", "2a", 0, 0, 0], ["Mo", "2a", 0.495, 0, 0.5567], ["Se", "2a", 0.111, 0, 0.452], ["Se", "2a", 0.3868, 0, 0.0783], ["Se", "2a", 0.631, 0, 0.9896], ["Se", "2a", 0.8607, 0, 0.5756]], "relaxed_in": "r²SCAN+rVV10", "starting_structure": "a calculated one from the Alexandria database"}, "ground_state": {"method": "r²SCAN+rVV10", "program": "our DFT code", "energy_above_hull_meV_per_atom": 158, "magnetic_order": "antiferromagnetic"}, "notes_on_the_results": {"notes": ["The remaining notes are on the crystal's structure and ground state.", "The crystal's relaxation moved far from the starting structure.", "Calculated moments can open a gap as narrow as this crystal's in one that is really a metal, as r²SCAN's do in TaSe₂, though a real gap may also be wider."]}, "run_times": {"this_property": ["Our DFT code, r²SCAN+rVV10 single point with Bader charges (12 atoms, 240 k-points, spin-polarised): 75 s on 16 vCPUs (AMD EPYC)."]}}